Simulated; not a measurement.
{"formula": "Ti2As", "space_group": "Pnma", "property": "Bader charges", "method": {"name": "r²SCAN, with Bader's analysis of the density", "program": "our DFT code", "known_error": "In our tests on over 100 crystals, our DFT code's and VASP's mean charges of an element differed by 0.01 e in the median, and by about 0.3 e at most, in perchlorates, where our DFT code's match a calculation with all the electrons."}, "notes": ["Sites are numbered by element in the order of the structure's list, and are given only where an element's atoms differ by 0.05 e or more.", "A Bader charge is not an oxidation state: in a salt it's usually smaller, and in an alloy it also counts how the atoms share the space.", "Our own script averages the atoms' charges, and gives any maximum of the density on a bond between two like atoms of a non-metal or metalloid to those atoms.", "Electrons between the atoms, as in an electride, count as an atom's unless the density has a maximum there."], "values": {"mean_charges_e": {"Ti": 0.97, "As": -1.94}, "charges_of_unlike_sites_e": {"Ti1": 1.1, "Ti2": 0.84}, "mean_basin_volumes_Å3": {"Ti": 12.3, "As": 23.2}}, "structure": {"cell": {"a": 6.621, "b": 3.521, "c": 8.202}, "sites": [["Ti", "4c", 0.0488, 0.25, 0.17], ["Ti", "4c", 0.1348, 0.25, 0.5627], ["As", "4c", 0.2455, 0.25, 0.8626]], "relaxed_in": "r²SCAN", "starting_structure": "a calculated one from the Open Quantum Materials Database"}, "ground_state": {"method": "r²SCAN", "program": "our DFT code", "energy_above_hull_meV_per_atom": 0, "magnetic_order": "none"}, "run_times": {"this_property": ["Our DFT code, r²SCAN single point with Bader charges (12 atoms, 420 k-points): 42 s on 4 vCPUs (AMD EPYC)."]}}